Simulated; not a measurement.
{"formula": "Sc5HfSb6", "space_group": "C2/m", "property": "orbital make-up of the electronic states", "method": {"name": "r²SCAN+rVV10, with Löwdin's projections of the states", "program": "our DFT code", "known_error": "In our tests on 61 crystals, our DFT code and VASP agreed within 0.05 eV on a centre and 1 point on a share nine times in ten, but another choice of orbitals often changes a share by 10 to 60% of itself, and typically moves a centre by 0.1 eV, or by 0.3 for an early metal's d and 0.7 for a metal's p."}, "notes": ["Our DFT code projects the states on free atoms' orbitals, made orthogonal by Löwdin's method, and our own script averages over energy, so counts and shares are approximate.", "A shell's centre is the mean energy of the middle 80% of its filled states, over all its element's atoms, and its marks are the means around their 10% and 90% points. Its count includes its share of the bonds, so a formally empty shell has one too.", "Energies are from the Fermi level, and states are counted down to −17 eV. A shell may have gaps between its marks, so its centre is a mean and needn't be a level. Weight in a distant band can pull a mark far out, and the centre too.", "Densities of states are of both spins, and are converged to about 5%, except beside narrow peaks and in dips. Those at the Fermi level are averaged over about 0.1 eV, so beside a steep edge they take in its tail.", "The rest of the states lies in shells that aren't named, such as most elements' outer s, or in no orbital, as between the atoms. Most metals' empty p shells aren't projected on, so their neighbours' counts and shares take in part of that weight.", "The d shell of Sc is wide enough to take in part of the neighbours' states, so its weight in the filled states and at the Fermi level can be too high.", "These states are calculated without spin–orbit coupling, which would split Hf 5d and Sb 5p."], "values": {"filled_shells": {"Sc 3d": {"electrons_per_atom": 1.8, "centre_eV": -2.51, "lower_mark_eV": null, "upper_mark_eV": -0.9}, "Hf 5d": {"electrons_per_atom": 2.9, "centre_eV": null, "lower_mark_eV": null, "upper_mark_eV": -1.1}, "Sb 5s": {"electrons_per_atom": 1.6, "centre_eV": -9.79, "lower_mark_eV": -10.6, "upper_mark_eV": -8.4}, "Sb 5p": {"electrons_per_atom": 4.0, "centre_eV": -2.98, "lower_mark_eV": -4.6, "upper_mark_eV": -1.6}}, "states_at_the_fermi_level_per_eV_per_atom": 0.24, "mean_states_per_eV_per_atom_in_ranges_from_the_fermi_level": {"−1.5 to 0 eV": 0.21, "−0.3 to 0 eV": 0.2, "0 to 0.3 eV": 0.3, "0 to 1.5 eV": 0.78}, "shares_at_the_fermi_level_percent": {"Sc 3d": 59, "Hf 5d": 18, "Sb 5p": 17, "the rest": 6}, "states_at_the_fermi_level_per_eV_per_atom_of_its_element": {"Sc 3d": 0.34, "Hf 5d": 0.51, "Sb 5s": 0.002, "Sb 5p": 0.08}}, "structure": {"cell": {"a": 7.156, "b": 12.382, "c": 7.15, "beta": 109.51}, "sites": [["Sc", "2a", 0, 0, 0], ["Sc", "4g", 0, 0.3323, 0], ["Sc", "4h", 0, 0.1662, 0.5], ["Hf", "2d", 0, 0.5, 0.5], ["Sb", "4i", 0.2521, 0, 0.7497], ["Sb", "8j", 0.2486, 0.3342, 0.7487]], "relaxed_in": "r²SCAN+rVV10", "starting_structure": "a calculated one from the Alexandria database"}, "ground_state": {"method": "r²SCAN+rVV10", "program": "our DFT code", "energy_above_hull_meV_per_atom": 11, "magnetic_order": "none"}, "notes_on_the_results": {"notes": ["Part of Hf 5d lies far down, among the s bands, which pull its lower mark down to −7.7 eV, and can pull its centre too, which comes out at −3.11 eV, so neither is given as a value.", "Part of Sc 3d lies far down, among the s bands, which pull its lower mark down to −6.6 eV, so that isn't given as a value.", "Within 1.5 eV of the Fermi level the density of states, per eV and atom and averaged over about 0.1 eV, is highest (1.72) at the upper end of that range. Within 1.5 eV of the Fermi level it is lowest (0.14) at −0.75 eV."]}, "run_times": {"this_property": ["Our DFT code, r²SCAN+rVV10 single point with density of states (12 atoms, 6×6×6 k-mesh, 1,210-point k-mesh for the density of states): 78 s on 16 vCPUs (AMD EPYC)."]}}